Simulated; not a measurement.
{"material": "amorphous Hf₅₁Sc₄₉ oxide", "nominal_atomic_percent": {"Hf": 18.51, "O": 63.7, "Sc": 17.79}, "how_its_cells_were_made": "The learned potential PET-MAD-S 1.6 cooled 6 melts of about 101 atoms (starting temperature 3900 to 4400 K) at 86 to 97 K/ps, with its pressure corrected to DFT's, to 45% of their starting temperature, and then to 300 K in a few ps. VASP, in r²SCAN+rVV10 without spin, then relaxed each glass's atoms and volume at 0 K. Springs kept the hot anions from pairing. So fast a quench leaves more disorder than a real glass has, and the composition may really crystallise or unmix.", "cell": "Number 4 of 6. One cell's values scatter about the glass's.", "atoms_in_the_cell": {"Hf": 19, "O": 65, "Sc": 18}, "structure": {"method": "A learned potential's quench, last relaxed in r²SCAN+rVV10 by our DFT code.", "cubic_cell_side_angstrom": 10.746, "positions_angstrom": {"Hf": [[4.87, 5.1, 4.81], [8.65, 8.62, 0.37], [3.83, 2.05, 6.81], [9.54, 3.5, 7.9], [9.74, 2.23, 0.25], [5.18, 6.1, 1.98], [7.15, 0.01, 5.5], [4.72, 1.92, 3.39], [7.72, 5.73, 10.16], [9.69, 0.11, 8.5], [6.59, 8.72, 3.1], [10.14, 8.08, 6.3], [4.09, 4.63, 9.17], [1.83, 5.65, 6.97], [1.52, 1.56, 2.69], [2.14, 7.05, 3.74], [6.48, 0.4, 0.76], [10.66, 4.39, 3.93], [7.94, 3.07, 4.93]], "O": [[7.6, 10.2, 9.94], [1.46, 5.69, 0.17], [10.63, 1.76, 7.58], [5.94, 5.35, 9.2], [10.04, 9.33, 9.79], [3.18, 0.56, 3.67], [0.53, 0.21, 4.0], [6.6, 5.23, 1.0], [7.82, 10.69, 7.39], [7.75, 9.88, 1.76], [5.06, 8.85, 8.04], [8.71, 3.86, 3.26], [8.69, 4.06, 0.43], [8.38, 9.37, 4.24], [2.83, 9.2, 6.75], [6.15, 8.95, 5.25], [2.18, 9.02, 9.9], [3.17, 1.15, 8.74], [7.19, 7.66, 10.01], [0.2, 6.09, 2.67], [2.17, 1.12, 6.15], [0.66, 8.28, 4.59], [5.6, 6.31, 6.57], [10.71, 3.57, 9.81], [2.94, 3.31, 10.29], [3.33, 6.39, 5.53], [8.0, 7.48, 2.23], [4.65, 10.34, 0.32], [2.37, 0.3, 1.19], [4.0, 5.63, 0.37], [1.15, 5.52, 5.0], [3.18, 2.69, 2.2], [5.65, 4.13, 3.13], [9.78, 3.56, 5.68], [5.27, 3.24, 7.93], [2.91, 3.76, 7.6], [5.54, 2.09, 1.56], [6.52, 1.69, 4.42], [9.2, 6.71, 4.94], [9.41, 6.71, 0.07], [7.71, 2.87, 7.0], [10.61, 0.98, 1.63], [0.59, 3.55, 1.83], [5.55, 10.52, 2.85], [4.22, 3.15, 5.11], [3.07, 6.23, 8.59], [10.23, 9.11, 1.78], [2.42, 7.94, 1.8], [0.35, 0.94, 9.89], [8.39, 5.09, 8.35], [6.91, 4.76, 5.38], [10.46, 10.0, 6.82], [5.46, 0.8, 6.68], [1.02, 2.78, 4.25], [5.21, 8.08, 1.73], [5.88, 6.76, 3.89], [3.37, 8.65, 4.16], [8.12, 1.66, 1.41], [0.56, 7.08, 7.41], [8.2, 7.95, 7.07], [3.44, 5.53, 3.03], [8.89, 1.12, 4.84], [0.57, 4.29, 7.59], [5.76, 1.6, 9.95], [8.66, 1.9, 9.23]], "Sc": [[2.55, 4.38, 1.32], [1.47, 2.63, 8.78], [0.15, 1.52, 5.59], [7.2, 3.49, 1.82], [3.85, 1.47, 0.03], [0.81, 10.02, 0.34], [3.7, 9.61, 2.09], [6.61, 4.65, 7.44], [10.47, 5.19, 0.75], [7.3, 6.95, 5.53], [2.62, 7.17, 10.56], [9.36, 0.04, 2.96], [4.41, 8.1, 6.15], [6.96, 8.87, 8.45], [6.69, 1.57, 8.27], [9.73, 7.65, 3.2], [3.38, 9.83, 8.54], [2.1, 10.04, 5.06]]}}, "density": {"method": "The volume that VASP's r²SCAN+rVV10 gave after the learned potential's quench.", "known_error": "It was 4% from the measured density (root mean square) in 45 oxide glasses and dense films.", "g_per_cm3": 7.01}, "thermal_conductivity": {"method": "Calculated by the harmonic theory of Allen and Feldman, in r²SCAN+rVV10 without spin, by our plane-wave PAW DFT code. That relaxed the cell's atoms again at its volume, to 0.003 eV/Å, and found its force constants by perturbation theory, at 500 eV and Γ. They were interpolated to 4×4×4 wavevectors, with the long-ranged forces of the Born charges. A mode's diffusivity sums its couplings to the others by the heat flux, and we gave that sum's delta function a Gaussian's standard deviation of 1.1 meV, which is four spacings of the lower half of the modes. The modes have Bose–Einstein statistics, and the structure is frozen at every temperature. Anharmonicity, the long free paths of sound waves, any electrons' heat and a film's interfaces are left out.", "known_error": "It usually reads low, and it failed its check on films. For about 55 bulk oxide glasses at room temperature, it gave a median 0.8 of the measured value, and 0.65 to 1.1 for eight in ten. About a quarter of those were measured as diffusivities, which we multiplied by our own heat capacities. For 19 oxide and nitride films the median was 0.8 too, but that range was 0.5 to 1.6, and it predicted the changes between one laboratory's films no better than assuming none. In–Zn and In–Ga–Zn oxides read 0.45 to 0.75, and no oxide of Hf or Zr could be checked. Other temperatures are nearly unchecked, and the cold values can be much lower still, as Si₃N₄'s was at 100 K.", "at_300_k_w_per_m_k": 0.92, "along_x_y_and_z_at_300_k_w_per_m_k": [0.959, 0.903, 0.897], "by_temperature_w_per_m_k": {"100 K": 0.415, "150 K": 0.604, "200 K": 0.747, "250 K": 0.849, "300 K": 0.92, "400 K": 1.01, "500 K": 1.06, "600 K": 1.08}}, "dielectric_response": {"method": "Perturbation theory in r²SCAN+rVV10 by our DFT code, on a shifted 2×2×2 mesh, with the ions' part from the harmonic modes at Γ. One soft mode can dominate that part in a cell.", "known_error": "These weren't themselves checked against measurements. In 356 oxide cells both constants were a median 2% above those of a method in VASP, whose static constant erred by about 25% against measured oxides. That one was 1.6 to 1.8 times too high for five of nine films with much La or Zr, and only 0.4 to 0.6 of the four highest measured constants, those of Nb₂O₅, SrTa₂O₆, LaLuO₃ and a bismuth borate.", "electronic_dielectric_constant": 4.36, "static_dielectric_constant": 20.6, "mean_born_charges_e": {"Hf": 4.9, "O": -2.48, "Sc": 3.77}}, "run_times": ["r²SCAN+rVV10 relaxation, perturbation theory with a field and Allen–Feldman sums in our DFT code (102 atoms): 704 s on 16 vCPUs (AMD EPYC)."]}